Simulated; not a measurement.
{"property": "capture of carriers at a defect's level", "host": "monoclinic HfO₂", "formula": "HfO2", "space_group": "P2_1/c", "defect": "an interstitial F next to an interstitial H", "symbol": "F_i–H_i", "level": "(-1/-2)", "method": "Every value is calculated by DFT, and not measured, in our plane-wave PAW DFT code. Each is under its method's name: the screened hybrid HSE06; DD-r²SCAN, which is r²SCAN with a share of 1/ε∞ = 0.22 of unscreened exact exchange; the middle-range hybrid HISS; or plain r²SCAN, whose gap is too narrow. The cell has 144 sites, on r²SCAN's lattice, with one mean-value k-point and smooth cutoffs centred on 510 eV (HSE06 and HISS) and 570 eV (DD-r²SCAN and r²SCAN). Each charge's start came from a search of many sites, shapes and spins in r²SCAN and HSE06, on an earlier build. HSE06 relaxed those starts. To find two states that a downhill path joins, one charge's structure is then given the other charge and relaxed. Each method relaxed both states at those spins, and followed each along the line through the minima, with closed shells kept unpolarised. Lower electronic states were searched for at both minima's structures, and not at the other points. The points take a looser SCF tolerance than the default, which moved a test's energy by under 0.2 meV. Where the carrier leaves its orbital on the defect, the difference of the two curves is extended as a straight line. Levels have Kumagai and Oba's correction (Phys. Rev. B 89, 195205), and count from that method's own band edges. The ions beyond the cell are added, as a second vibration that a point charge displaces, to the relaxation energies, Huang–Rhys factors, light, barriers and cross-sections. Cross-sections follow Alkauskas, Yan and Van de Walle (Phys. Rev. B 90, 075202), on each method's anharmonic curves. All take HSE06's electron–phonon coupling with the bands within 26 meV of the edge, uncorrected for the cell's charge, and a point charge's Sommerfeld factor at HSE06's harmonic mean mass. That analysis is by our own code. There is no spin–orbit coupling, dispersion term, vibrational entropy or narrowing of the gap by vibrations.", "lab_check": {"result": "This kind missed most of the marks that were set before it was compared with measurements. Only its levels passed. The figures are HSE06's, mostly for Si, Ge and GaN, and no gate oxide or silicon nitride was checked.", "levels": "Passed in HSE06 and DD-r²SCAN, and missed in the other two. 55 of 57 were found, and missed by 0.13 eV on average (10% of the gap), and by up to 0.67. DD-r²SCAN's missed by 0.13, HISS's by 0.18 and r²SCAN's by 0.28. Differences within a host missed by 0.14 eV, which is 90% of their mean size, though those over 0.2 eV had the right sign in 93% of pairs. The only three in oxides (Ga₂O₃ and ZnO) were all about 0.4 eV too shallow (34 to 71% of their depth). HSE06's gaps of GaN and AlN are 8% too narrow, and the other hybrids' 5 to 16% too wide. Oxides' gaps may be further off.", "relaxation_energies": "Missed. 20 were too large by 0.17 eV on average (53% of the measured mean), as an offset and not a factor, and the other hybrids' were larger still. In GaN about 0.07 eV of that comes from how the measured ones are defined. Changes within a host were good to 28%, and those over 0.1 eV had the right sign in 96% of pairs. Ten phonon energies were 37% too low, largely as they leave out the ions beyond the cell.", "light": "Missed. All 16 energies were too low, by 0.45 eV on average (17%; DD-r²SCAN's missed by 12% and HISS's by 11%) and by up to 1.3 in ZnO, though changes over 0.2 eV within a host all had the right sign. Ten widths in GaN were within 11% on average, but their order was unreliable.", "cross_sections": "Missed badly. 30 of 44 got a value. The 16 that release under three times their relaxation energy were off by a median factor of 10, and by up to 10⁵. The other 14 were off by a median factor of about 6,000, and by up to 10¹⁰ or more, nearly all too low, as were all 7 at attractive centres.", "barriers": "Missed. The cross-sections' own had a value for only 11, which missed by 0.02 eV on average, or as much as their size. Of the 16 classical barriers on the curves, 8 were under 0.1 eV, and the rest were 0.12 to 2.3 eV. So a high barrier or a small cross-section here doesn't show that the real capture is slow."}, "known_error": "A random sample, of 69 levels of 25 defects, was repeated in HSE06 in a cell about twice as large, at one k-point. In gaps over 2 eV the levels moved by 0.3% of the gap on average, the relaxation energies by 1.5% of their mean and the barriers by 5% of theirs. In narrower gaps those were 1.3%, 7% and 27%, the last mostly in a few cases. Cross-sections typically moved under twofold, but at worst by over 10⁵ (in Ge). By the later, fuller set of those repeats, about one in nine distances between the minima, and one in seven Huang–Rhys factors, moved by 10% or more. Searching 26 crossings in all coordinates changed their barriers by about 20% of their mean, and lowered 5 by over 0.1 eV. In a small cell, VASP's HSE06 repeated 172 sums of the two relaxation energies to 0.3% of their mean in the wider gaps, and to 0.5% in the narrower. In one more it ended in another electronic state, and was 55% higher. A barrier that rests on an extended curve is rough. Searching 61 defects again, with three times the random moves, found a lower state at 7 of their 183 stable charges (4%).", "definitions": "Q is the mass-weighted distance along the straight line from the higher charge's minimum (x = 0) to the lower's (x = 1). A charge's relaxation energy is its energy at the other's structure above its own minimum. Its phonon energy is from the cell's curvature along Q about that minimum, and its Huang–Rhys factor counts the phonons in its relaxation. A barrier on the curves is the least classical energy at which the two states meet, with the carrier at its band's edge. Tunnelling or a crossing off the line can make a real activation energy far lower, and a repulsive centre's field adds to it. Marcus's is (released − λ)²/4λ, for the mean relaxation energy λ, where the two are within twofold. A capture is inverted if it releases more than the final charge's relaxation energy. Light's energies are vertical ones, between the level and that band's edge. They're given where they lie in the gap and both charges keep the carrier on the defect, and don't show that it glows. A width is at half height, for a Gaussian. It takes one vibration along the line for all those in the cell, and so is narrower than they would give wherever soft and stiff ones both take part. A cross-section is for direct capture by many phonons alone, into one final structure, and is the coefficient over √(3kT/m), with the density-of-states mass. It leaves out capture through excited or hydrogen-like states, other vibrations, Auger capture and light, so a real one can be far larger. The carrier is taken to be in its band, though many oxides trap holes by themselves. A host's atom between the sites, with an empty site beside it, has sometimes just swung aside by about 1 Å, with its bonds whole. A small v is a vacancy.", "notes_with_values_in_HSE06_unless_they_name_another_method": ["In this host HSE06 traps a hole with no defect, about 0.11 eV from its band's edge. So a defect binds one only by as much as its level is deeper than that.", "Some of these results are doubtful; see the notes after them."], "band_gap_eV": {"HSE06": 5.72, "DD-r²SCAN": 6.58, "HISS": 6.58, "r²SCAN": 4.59}, "level_above_valence_band_eV": {"HSE06": 5.8, "DD-r²SCAN": 6.36, "HISS": 6.6, "r²SCAN": 4.9}, "distance_between_the_minima_u½Å": {"HSE06": 2.12, "DD-r²SCAN": 2.24, "HISS": 2.36, "r²SCAN": 1.7}, "longest_move_of_an_atom_Å": {"HSE06": 0.13, "DD-r²SCAN": 0.13, "HISS": 0.13, "r²SCAN": 0.12}, "part_of_each_relaxation_energy_from_ions_beyond_the_cell_eV": 0.28, "states": [{"charge": -1, "net_spin_μB": 1, "structure_in_HSE06": "One H lies between the sites, with 1 O at 0.97 Å. One F lies between the sites, with 3 Hf at 2.10 to 2.48 Å and 6 O at 2.25 to 2.54 Å. Those two atoms are 3.21 Å apart.", "relaxation_energy_eV": {"HSE06": 0.74, "DD-r²SCAN": 0.81, "HISS": 0.87, "r²SCAN": 0.51}, "phonon_energy_meV": {"HSE06": 28, "DD-r²SCAN": 28, "HISS": 28, "r²SCAN": 19}, "Huang_Rhys_factor": {"HSE06": 20.0, "DD-r²SCAN": 22.0, "HISS": 24.0, "r²SCAN": 15.0}}, {"charge": -2, "net_spin_μB": 0, "structure_in_HSE06": "One H lies between the sites, with 1 O at 0.97 Å. One F lies between the sites, with 3 Hf at 2.09 to 2.50 Å and 6 O at 2.25 to 2.52 Å. Those two atoms are 3.22 Å apart.", "relaxation_is_a_rough_one_from_an_extended_curve_in": "r²SCAN", "relaxation_energy_eV": {"HSE06": 0.54, "DD-r²SCAN": 0.61, "HISS": 0.64, "r²SCAN": 0.35}, "phonon_energy_meV": {"HSE06": 26, "DD-r²SCAN": 27, "HISS": 27, "r²SCAN": 19}, "Huang_Rhys_factor": {"HSE06": 13.0, "DD-r²SCAN": 15.0, "HISS": 17.0, "r²SCAN": 6.8}}], "electron_capture": {"reaction": "F_i–H_i(-1) + e⁻ → F_i–H_i(-2)", "centre": "repulsive", "energy_released_eV": {"HSE06": -0.08, "DD-r²SCAN": 0.22, "HISS": -0.02, "r²SCAN": -0.31}, "barrier_on_the_curves_eV": {"DD-r²SCAN": 0.08}, "Marcus's_barrier_eV": {"HSE06": 0.2, "DD-r²SCAN": 0.08, "HISS": 0.2, "r²SCAN": 0.32}, "absorbed_light_that_frees_the_carrier_eV": {"HSE06": 0.66, "DD-r²SCAN": 1.03, "HISS": 0.84, "r²SCAN": 0.2}, "direct_multiphonon_cross_section_at_300_K_cm²": {"HSE06": 1.2e-19, "DD-r²SCAN": 4.6e-17, "HISS": 1.7e-19}, "its_range_among_the_hybrids_in_decades": 2.6, "in_HSE06": {"coupling_eV_per_u½Å": 0.066, "coupling_taken_at": "F_i–H_i(-2)", "Sommerfeld_factor_at_300_K": 0.009, "coefficient_at_300_K_cm³_per_s": 1.1e-12, "cross_section_cm²": {"150 K": 1.4e-22, "450 K": 1.9e-18}, "its_activation_energy_near_300_K_eV": 0.2}}, "hole_capture": {"reaction": "F_i–H_i(-2) + h⁺ → F_i–H_i(-1)", "centre": "attractive", "energy_released_eV": {"HSE06": 5.8, "DD-r²SCAN": 6.36, "HISS": 6.6, "r²SCAN": 4.9}, "barrier_on_the_curves_eV": {"HSE06": "over 2.5", "DD-r²SCAN": "over 2.5", "HISS": "over 2.5", "r²SCAN": "over 2.5"}, "Marcus's_barrier_eV": {"HSE06": "over 2.5", "DD-r²SCAN": "over 2.5", "HISS": "over 2.5", "r²SCAN": "over 2.5"}, "emitted_light_eV": {"HSE06": 5.06, "DD-r²SCAN": 5.55, "HISS": 5.73, "r²SCAN": 4.39}, "its_width_at_0_K_eV": {"HSE06": 0.47, "DD-r²SCAN": 0.48, "HISS": 0.49, "r²SCAN": 0.43}, "doubts_on_the_cross_section": "In HSE06 the capture releases over three times its relaxation energy, where one vibration gives far too little, and other routes usually take over. An attractive centre often captures much faster through its hydrogen-like states.", "direct_multiphonon_cross_section_at_300_K_cm²": {"HSE06": "under 1e-24", "DD-r²SCAN": "under 1e-24", "HISS": "under 1e-24", "r²SCAN": "under 1e-24"}, "in_HSE06": {"coupling_eV_per_u½Å": 0.005, "coupling_taken_at": "F_i–H_i(-2)", "Sommerfeld_factor_at_300_K": 30.0}}, "agreement_between_methods": {"the_level_lies": {"outside the gap": "HSE06, HISS and r²SCAN", "in the gap's upper half": "DD-r²SCAN"}, "the_lower_barrier_on_the_curves_is": {"the electron's": "HSE06, DD-r²SCAN, HISS and r²SCAN"}, "the_electron's_capture_is": {"not inverted": "HSE06, DD-r²SCAN, HISS and r²SCAN"}, "the_hole's_capture_is": {"inverted": "HSE06, DD-r²SCAN, HISS and r²SCAN"}, "range_of_λ_among_the_hybrids_as_percent_of_its_mean": 16}, "atoms_in_HSE06": {"orbital_that_takes_the_carrier": "By Löwdin's projections at x = 0.5 and one k-point, which can make like atoms differ, it has 31% on Hf3 (mostly d), 19% on Hf7 (mostly d) and 11% on Hf5 (mostly d), and 11% on the half of the atoms that is furthest from the defect.", "bonds_and_near_distances_that_change_most_Å_from_-1_to_-2": ["Hf3–O9 2.204 → 2.286", "Hf6–O10 2.135 → 2.060", "Hf5–O12 2.153 → 2.217", "Hf3–O1 2.234 → 2.279", "Hf7–O13 2.073 → 2.117", "O11–Hf7 2.150 → 2.193"], "columns": "atom | place at x = 0, in Å from the defect's middle | move to x = 1, in Å | moments at x = 0 and 1, in μB | Bader charges likewise", "nearest_atoms": ["H1 | -0.25 1.28 0.93 | 0.04 0.00 0.00 | 0.01 0.00 | 0.60 0.60", "F1 | 0.25 -1.28 -0.93 | -0.02 -0.02 -0.02 | 0.00 0.00 | -0.81 -0.81", "O1 | 0.03 0.49 0.44 | 0.00 -0.01 -0.01 | 0.01 0.00 | -1.33 -1.34", "O2 | 0.74 2.75 1.14 | -0.06 -0.04 0.03 | 0.03 0.00 | -1.38 -1.37", "Hf1 | -0.93 -1.46 0.80 | 0.01 0.01 0.00 | 0.00 0.00 | 2.80 2.79", "O3 | 0.88 -0.39 -2.90 | 0.00 -0.01 0.00 | 0.00 0.00 | -1.34 -1.34", "O4 | -2.02 2.20 2.00 | -0.02 0.00 0.01 | 0.00 0.00 | -1.42 -1.42", "Hf2 | -0.46 0.71 -1.81 | 0.00 -0.01 0.01 | 0.02 0.00 | 2.78 2.77", "O5 | -1.61 2.33 -0.61 | 0.00 0.00 0.00 | 0.00 0.00 | -1.41 -1.41", "Hf3 | 2.10 1.33 0.36 | 0.02 0.07 -0.05 | 0.36 0.00 | 2.48 2.25", "Hf4 | 2.28 -1.79 -2.26 | 0.01 0.00 0.00 | 0.01 0.00 | 2.79 2.78", "O6 | 1.27 -3.45 -1.58 | 0.01 -0.01 0.00 | 0.00 0.00 | -1.35 -1.35", "O7 | 0.77 -2.56 1.15 | 0.00 0.00 -0.01 | 0.00 0.00 | -1.35 -1.36", "O8 | -2.09 -0.34 -0.83 | -0.01 -0.01 0.00 | 0.00 0.00 | -1.41 -1.41", "O9 | 2.60 -0.28 1.78 | 0.01 0.00 0.01 | 0.01 0.00 | -1.42 -1.42", "O10 | 3.70 2.29 -0.71 | 0.12 -0.02 -0.04 | 0.05 0.00 | -1.44 -1.44", "Hf5 | 2.39 3.34 -2.24 | 0.02 0.01 0.07 | 0.06 0.00 | 2.74 2.60", "Hf6 | 4.60 0.73 -1.85 | 0.00 -0.01 -0.01 | 0.03 0.00 | 2.75 2.72", "O11 | 4.88 4.41 2.68 | -0.01 0.00 -0.01 | 0.00 0.00 | -1.36 -1.36", "Hf7 | 4.11 3.76 0.78 | -0.06 -0.02 -0.03 | 0.19 0.00 | 2.65 2.50", "O12 | 1.61 2.64 -4.12 | -0.01 -0.01 0.02 | 0.00 0.00 | -1.36 -1.36", "O13 | 5.32 5.29 0.07 | 0.00 0.00 -0.01 | 0.00 0.00 | -1.36 -1.37"]}, "curves_in_HSE06": {"columns": "x | Q in u½Å | the cell's energy in eV above its own minimum, of F_i–H_i(-1) | of F_i–H_i(-2). Brackets mark a point that the curve leaves out, as one charge's electrons are changing their state there or before it, and a dash one that wasn't obtained.", "points": ["-2.76 | -5.85 | 2.284 | –", "-1.34 | -2.84 | 0.450 | (0.695)", "-0.57 | -1.21 | 0.117 | (0.439)", "0.00 | 0.00 | 0.000 | 0.254", "0.25 | 0.53 | 0.026 | 0.161", "0.50 | 1.06 | 0.108 | 0.079", "0.75 | 1.59 | 0.251 | 0.021", "1.00 | 2.12 | 0.457 | 0.000", "1.66 | 3.51 | 1.319 | 0.175", "2.19 | 4.64 | 2.389 | 0.624", "2.74 | 5.80 | 3.845 | 1.415", "3.31 | 7.00 | 5.731 | 2.612"]}, "host_crystal": {"primitive_cell_Å": ["5.1136 0.0000 -0.0068", "0.0000 5.1816 0.0000", "-0.8647 0.0000 5.2237"], "supercell_matrix": [[-1, 2, -1], [1, 2, 1], [2, -1, -1]], "nearest_image_Å": 12.4, "means_over_directions_in_r²SCAN": {"optical_permittivity": 4.55, "static_permittivity": 17.6, "mean_longitudinal_optical_phonon_meV": 83}, "masses_of_one_band_and_valley_in_HSE06": {"electron": {"density_of_states": 1.6, "harmonic_mean": 1.3}, "hole": {"density_of_states": 3.1, "harmonic_mean": 2.7}}}, "notes_on_the_results": {"notes_with_values_in_HSE06_unless_they_name_another_method": ["F_i–H_i(-1) is never the lowest charge (a negative U), by at least 1.13 eV: 0 and -2 are equal at 4.46 eV from the valence band's edge.", "This F_i–H_i(-2) lies 2.47 eV above the lowest that was found at that charge, and so is metastable. The level between the two charges' lowest states is at 3.33 eV from the valence band's edge.", "At the other charge's structure F_i–H_i(-2) has a lower electronic state than the one whose values are given: by 0.05 eV in HISS (net spin 0 μB).", "In the search for starts this pair at -2 lay above its separated parts at every Fermi level, so there it isn't bound, and would last only while they can't move.", "In HSE06, HISS and r²SCAN the level lies outside the gap, so one of the two charges would give up its carrier to a band."]}, "run_times": ["HSE06 relaxation and search for lower electronic states in our DFT code, 4 runs (146 atoms): 473 to 2,086 s each on 32 vCPUs (AMD EPYC, Intel Xeon).", "HSE06 in our DFT code: both charges' relaxations, the points of both curves, and the searches for lower electronic states (146 atoms): 14,633 s on 32 vCPUs (Intel Xeon).", "HSE06 relaxation of the perfect supercell, and band edges in the primitive cell, in our DFT code (144 atoms): 19 s on one H200.", "HSE06 electron–phonon couplings with the band edges in our DFT code (146 atoms): 1,591 s on 32 vCPUs (AMD EPYC).", "DD-r²SCAN in our DFT code: both charges' relaxations, the points of both curves, and the searches for lower electronic states (146 atoms): 12,295 s on 32 vCPUs (Intel Xeon).", "DD-r²SCAN relaxation of the perfect supercell, and band edges in the primitive cell, in our DFT code (144 atoms): 26 s on one H200.", "HISS in our DFT code: both charges' relaxations, the points of both curves, and the searches for lower electronic states (146 atoms): 6,751 s on 32 vCPUs (AMD EPYC).", "HISS relaxation of the perfect supercell, and band edges in the primitive cell, in our DFT code (144 atoms): 49 s on one H200.", "r²SCAN in our DFT code: both charges' relaxations, the points of both curves, and the searches for lower electronic states (146 atoms): 1,594 s on 32 vCPUs (Intel Xeon).", "r²SCAN relaxation of the perfect supercell, and band edges in the primitive cell, in our DFT code (144 atoms): 21 s on 32 vCPUs (AMD EPYC)."]}